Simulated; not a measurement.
{"formula": "Hf4NiGe", "space_group": "I422", "property": "optical response and colour of a metal", "method": {"name": "r²SCAN", "program": "dft", "known_error": "In our tests on 21 metals, its reflectance near 633 nm missed the measured one by 4 percentage points in the median, but by 19 to 28 in copper, TiN and AuAl₂, and in an earlier test by 38 in VN."}, "notes": ["The spectrum is that of independent particles, without local fields or spin–orbit coupling. The free electrons' damping isn't calculated, but taken as 0.1 eV. The transitions between bands are smeared by 0.1 eV, and their lifetimes, which would smooth peaks and dips, are left out.", "A reflectance is a flat surface's at normal incidence, and the colour is that of its mirror reflection in daylight. They and ε are means over polarisations. The film is free-standing and has that mean ε, and the sunlight is AM1.5G. The sphere is far smaller than the wavelength, and a value for a range is a mean over photon energy.", "The lowest plasmon is taken as the first energy at which ε₁ rises through zero with an ε₂ under 2, or under 5 if that zero is sharp. The strongest peak of energy loss can lie far higher. Over 8 eV ε₁ often grazes zero, so the plasmon can be many eV wide, and another zero could have counted. Its energy hasn't been tested against measurement."], "values": {"unscreened_plasma_energy_of_free_electrons_eV": 3.14, "least_unscreened_plasma_energy_over_polarisations_eV": 2.59, "polarisation_of_plasmon_and_onset": "along c", "lowest_plasmon_eV": 17.25, "interband_onset_eV": null, "reflectance_percent": {"450 nm": 46, "550 nm": 48, "633 nm": 59, "650 nm": 60}, "permittivity_at_633_nm": {"ε1": -6.3, "ε2": 15}, "interband_ε2": {"0.5 eV": 84, "0.75 eV": 64, "1 eV": 45, "1.25 eV": 37, "1.5 eV": 26, "2 eV": 14, "3 eV": 13, "5 eV": 7.7}, "plasmonic_quality_−ε1/ε2_at_633_nm": 0.4, "colour_CIELAB": {"L*": 76, "a*": 7, "b*": 4, "C*": 8}, "sunlight_absorbed_by_an_opaque_piece_percent": 40, "daylight_through_a_10_nm_film_percent": 33, "width_of_hyperbolic_range_eV": 0.0, "absorption_of_a_small_sphere_in_water_um2_per_um3": {"400 to 700 nm": 18, "700 to 1350 nm": 4.8}, "mean_interband_ε2_from_800_to_2500_nm": 49}, "structure": {"cell": {"a": 6.476, "c": 5.315}, "sites": [["Hf", "8j", 0.3406, 0.8406, 0.25], ["Ni", "2a", 0, 0, 0], ["Ge", "2b", 0, 0, 0.5]], "relaxed_in": "r²SCAN", "starting_structure": "a calculated one from the Alexandria database"}, "ground_state": {"method": "r²SCAN", "program": "dft", "energy_above_hull_meV_per_atom": 54, "magnetic_order": "none"}, "notes_on_the_results": {"notes": ["The free electrons' plasma energy is 3.14 eV (2.6 across c and 4.0 along c). The plasmon is given for light polarised along c, where the crystal conducts best. That polarisation's ε₁ first rises through zero at 2.55 eV, but with an ε₂ of 11 that is too damped to count as a plasmon. The lowest zero that is sharp, or has little loss, is the plasmon at 17.25 eV.", "Up to 8 eV, the mean ε₂ of the transitions between bands has a local peak of 9.2 at 7.0 eV. For light polarised along c, the ε₂ of the transitions between bands is already over 1 at 0.3 eV, the lowest energy that is looked at, so no onset is given. A clear window, in which it stays under 1 just above the plasmon, is looked for only where the plasmon lies under 5 eV.", "At 633 nm, depending on the polarisation, it reflects 58% across c and 61% along c, a contrast of 3 points.", "The absorption of a small sphere of it in water has no strong, clear peak between 0.5 and 5 eV, but rises to 52 μm² per μm³ by 5 eV. The sphere's plasmon needs ε₁ near −3.5 and a small ε₂.", "From 6.28 eV to 7.10 eV, ε₁ is negative for one polarisation and positive for another, and that is the widest of several such stretches. But to count as hyperbolic it has to be larger in size than ε₂ in both, and no such range is 0.05 eV wide. Within that stretch it comes nearest at 6.60 eV, where ε is 1.6 + 8.5i across c and −1.3 + 8.2i along c."]}, "run_times": {"this_property": ["r²SCAN single point with independent-particle optics (6 atoms, 8×8×8 k-mesh, 128 bands, k·p interpolation between the k-points): 88 s on 4 vCPUs (AMD EPYC)."]}}